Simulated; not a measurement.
{"formula": "Al2SiTe", "space_group": "I-42d", "property": "point defect", "of": {"defect": "Mg on Al's site"}, "method": {"name": "r²SCAN+rVV10 supercell at one k-point, searched from several starting structures in PBEsol, corrected for its size, and set against HSE06's band edges", "program": "VASP 6.6.1, with our DFT code for the band edges and the permittivity, and pydefect 0.10.1 for the correction", "known_error": "Twenty-four acceptors' levels were 0.26 eV from measured ones on average, and mostly too deep, and localised holes were up to 0.8 eV too deep; formation energies were 0.5 eV off for Schottky and Frenkel pairs, nearly all in halides, and a like calculation of neutral oxygen vacancies was 0.8 eV off."}, "notes": ["Charges from +1 to −1 were calculated, in a supercell of 48 atoms whose images lie 11.1 Å apart. There, at one mean-value k-point, away from Γ, VASP relaxed nine defect structures with PBEsol, and then, with r²SCAN+rVV10, the best at each charge that the defect held. A relaxation stops, often at its first step in the second functional, once it is predicted to gain under 4 meV more in the first or 8 meV in the second, and that gain is counted. One that runs out of steps may have up to 50 meV left. The size correction (after Kumagai and Oba) uses a static permittivity of 11.5 to 12.1 by axis.", "Only the nearest neighbours are listed, so longer bonds may be left out.", "The remaining notes are on the crystal's structure and ground state.", "The gap in r²SCAN+rVV10 is typically 20 to 30% too narrow, by our tests.", "With spin–orbit coupling a gap in r²SCAN+rVV10 is usually too narrow, so it needn't be nearer the real one than the gap without."], "caution": "Some of these results are doubtful; see the notes after them.", "values": {"host_band_gap_eV": 1.58, "stable_charges": [0, -1], "further_charges_may_be_stable": true, "transition_levels": [{"charges": "0/-1", "above_valence_band_eV": 0.52, "below_conduction_band_eV": 1.06, "kind": "hole localised at the defect"}], "formation_energy_with_fermi_level_at_valence_band_top_eV": {"0": 1.84, "-1": 2.36}, "formation_energy_with_fermi_level_in_mid_gap_eV": 1.57, "growth_for_these_energies": {"favours_the_defect": "most", "chemical_potentials_from_elements_at_0_K_eV": {"Mg": -1.29, "Al": 0.0}, "in_equilibrium_with": ["the phases into which the crystal would decompose, in its place", "elemental Al", "solid Al₇Te₁₀ from the Materials Project", "solid MgAl₂Te₄ (structure by analogy)"]}, "unpaired_electrons": {"0": 1, "-1": 0}}, "structure": {"cell": {"a": 5.941, "c": 11.883}, "sites": [["Al", "8d", 0.2047, 0.25, 0.125], ["Si", "4a", 0, 0, 0], ["Te", "4b", 0, 0, 0.5]], "relaxed_in": "r²SCAN+rVV10", "starting_structure": "a calculated one from the Alexandria database"}, "ground_state": {"method": "r²SCAN+rVV10", "program": "our DFT code", "energy_above_hull_meV_per_atom": 41, "magnetic_order": "none"}, "notes_on_the_results": {"notes": ["Aligned by the mean electrostatic potential, HSE06's valence-band top lies 0.24 eV below r²SCAN+rVV10's, and its conduction-band bottom 0.11 eV above r²SCAN+rVV10's, whose gap is 1.22 eV with the supercell's settings. These values leave out spin–orbit coupling, which narrows the ground state's gap by 0.12 eV. Unless it is said below, a deep level stays put while those edges move, so its depth changes by that edge's shift.", "At the level (0/−1) the hole is localised on and around one Si (one with 3 Al and 1 Mg neighbours). Its energy is taken from the orbital that it empties, in the distorted cell with that orbital filled, since r²SCAN would spread it out, and moves with the valence-band top from r²SCAN to HSE06. In our tests holes that spread this far over their neighbours came out 0.2 to 0.3 eV too deep in a cell of the usual size. It isn't known whether the defect can turn positive, since no starting structure put a second hole into the first one's distortion.", "At a charge of −1, it has 2 Si at 2.54 Å and 2 Te at 2.82 Å, where Al had 2 Si at 2.43 Å and 2 Te at 2.74 Å. At a charge of 0 the defect has the localised hole. 32% of its orbital is on one Si, with 13% on another Si, 9% on one Te and 7% on one Mg, up to 4.4 Å away. The first Si's 3 bonds to Al, of 2.39 Å, lengthen by 0.03 Å, and its bond to Mg, of 2.53 Å, lengthens by 0.14 Å.", "These energies put the crystal 41 meV per atom above its competing phases of other formulas, so it is taken as level with them, which narrows the chemical potentials' range or fixes them.", "The following capture's numbers are only for information, and aren't settled, since the carrier is loosely trapped, and in GaN such a one's emission came out 0.8 eV too low. At a charge of 0 the defect can capture an electron from the conduction-band bottom, which frees 1.06 eV. The atoms then move, by 1.6 amu^½ Å in mass-weighted distance, and give 0.18 eV to phonons, so the emission peaks at 0.87 eV. Of that relaxation, 0.03 eV is the correction for the cell's size, mostly for the ions' polarisation beyond it. The motion and its forces are only those within the cell. By the forces that set off that motion, the phonons' mean energy is 35 meV, and so the Huang–Rhys factor is 5.2. That makes the band 0.19 eV wide at half its height in the cold, and 0.25 eV at 300 K. The two states' parabolas cross 1.0 eV up, which is the classical barrier to capture without light. Any error in HSE06's gap passes into these energies."]}, "run_times": {"this_property": ["Our DFT code, r²SCAN single point, 2 runs (8 atoms): 4 s (75 k-points) and 9 s (200 k-points) on 4 vCPUs.", "Our DFT code, r²SCAN single point with band energies, 3 runs (8 atoms, 75 k-points): from 5 s (bands at 6 k-points) to 8 s (bands at 22 k-points) on 4 vCPUs, summing to 20 s.", "Our DFT code, HSE06 single point with band energies (8 atoms, 75 k-points, bands at 3 k-points): 58 s on 16 vCPUs (AMD EPYC).", "Our DFT code, r²SCAN single point with band energies (8 atoms, 5×5×5 k-mesh, bands at 4 k-points): 7 s on 4 vCPUs (AMD EPYC).", "Our DFT code, r²SCAN DFPT Γ-point phonons, permittivity and Born charges with their ground state (8 atoms, 147 k-points, 8×8×8 k-mesh for the density and further k-points of its own for the field's response): 28 s on 16 vCPUs (AMD EPYC).", "pydefect, finite-size charge corrections, 11 runs: 2 to 3 s each on 4 vCPUs, summing to 23 s.", "Its runs, timed or not, include those on the perfect crystal, and any on an element, but not those behind its hull of competing phases."]}}